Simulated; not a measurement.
{"formula": "AgBi2TaO6", "space_group": "P2_1/c", "property": "electric field gradients and quadrupole couplings", "method": {"name": "r²SCAN", "program": "dft", "known_error": "In our tests on 74 crystals, 83 quadrupole couplings of various elements lay typically 10% from the measured ones, and within 25% four times in five, though small ones can be far off."}, "notes": ["The gradients are for atoms at rest. Vzz is the tensor's principal value of largest size. A coupling is the size of eQVzz/h, for the isotope's tabulated quadrupole moment Q (Stone, IAEA, INDC(NDS)-0833, 2021, and for Bi arXiv:2503.19488). A site's number counts its element's sites in the structure's order. The gradients are calculated with harder PAW data than usual, which can change the gradients at elements other than Bi by about a tenth.", "Spin–orbit coupling is left out, which can move the gradients at and beside Bi and Ta. In our tests it moved some heavy elements' by next to nothing, and Bi's in Bi₂Se₃ by over half.", "The remaining notes are on the crystal's structure and ground state.", "r²SCAN puts Cu's and Ag's filled d levels too high, so such a compound's gap is typically 0.8 to 1.5 eV too narrow, and can close.", "With spin–orbit coupling a gap in r²SCAN is usually too narrow, so it needn't be nearer the real one than the gap without."], "caution": "Some of these results are doubtful; see the notes after them.", "values": {"sites": {"Ag": {"Vzz_1e21_V_per_m2": 18.4, "asymmetry": 0.94}, "Bi": {"Vzz_1e21_V_per_m2": -46.5, "asymmetry": 0.27, "Vzz_axis": "at 30° to its shortest bond (to O)", "isotope": "209Bi", "quadrupole_coupling_size_MHz": 474, "highest_NQR_line_MHz": 78.6}, "Ta": {"Vzz_1e21_V_per_m2": -7.83, "asymmetry": 0.24, "isotope": "181Ta", "quadrupole_coupling_size_MHz": 600, "highest_NQR_line_MHz": 128}, "O1": {"Vzz_1e21_V_per_m2": -2.18, "asymmetry": 0.9, "isotope": "17O", "quadrupole_coupling_size_MHz": 1.35, "highest_NQR_line_MHz": 0.363}, "O2": {"Vzz_1e21_V_per_m2": 6.61, "asymmetry": 0.37, "isotope": "17O", "quadrupole_coupling_size_MHz": 4.09, "highest_NQR_line_MHz": 1.2}, "O3": {"Vzz_1e21_V_per_m2": 4.8, "asymmetry": 0.57, "isotope": "17O", "quadrupole_coupling_size_MHz": 2.97, "highest_NQR_line_MHz": 0.845}}}, "structure": {"cell": {"a": 5.742, "b": 5.26, "c": 11.191, "beta": 119.12}, "sites": [["Ag", "2a", 0, 0, 0], ["Bi", "4e", 0.2071, 0.0449, 0.7182], ["Ta", "2d", 0.5, 0, 0.5], ["O", "4e", 0.1573, 0.1953, 0.4232], ["O", "4e", 0.3015, 0.7636, 0.8653], ["O", "4e", 0.4164, 0.6732, 0.1356]], "relaxed_in": "r²SCAN", "starting_structure": "a calculated one from the Alexandria database"}, "ground_state": {"method": "r²SCAN", "program": "dft", "energy_above_hull_meV_per_atom": 51, "magnetic_order": "none"}, "notes_on_the_results": {"notes": ["By Löwdin's projections, Bi's p orbital along the axis of Vzz holds 0.65 electrons, and the two across it 0.51 each on average. These counts move charge from anions to cations, so they compare only between sites with like neighbours, and to about 0.03 electron. In our tests an imbalance of under 0.2 electron followed the gradient poorly.", "Where the asymmetry is near 1, Vzz's sign and axis say little."]}, "run_times": {"this_property": ["r²SCAN single point with electric field gradients (20 atoms, 128 k-points, 800 eV cutoff): 31 s on 16 vCPUs (AMD EPYC).", "r²SCAN single point (20 atoms, 128 k-points): 14 s on 16 vCPUs (AMD EPYC).", "Together these used 12 vCPU-minutes."]}}